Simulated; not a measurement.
{"series": "Knocking atoms off bare Mo(100), then modified (added S: 12 in the cell, or 15.2 per nm²), along the normal", "what_changes": "the kicked atoms", "about": "These values are gathered from the members' own records, and the series may have further members that aren't given here. A pair of members is compared in the methods that have both. The methods disagree on it if two put it in opposite orders, each by more than any stated margin, and it's otherwise too close to tell if one is within that margin. Signs are counted likewise. A percentage is null where the mean size is within the margin. Agreement between methods doesn't show that they're right.", "quantities": [{"quantity": "the least kick that takes it off, in eV", "methods_and_checks": ["Molecular dynamics in r²SCAN in VASP, on few k-points, with each threshold found to within 3%. Where surfaces are compared, each has one site, chosen for its few bonds to the host, and beside a foreign atom if any is. It needn't be the easiest site. A group's atoms all get the same velocity, and the threshold for a recoil of just one of them could be quite different. A sample was searched again in other functionals. Three thresholds in r²SCAN were checked against electron-beam damage. A threshold's largest part is the energy to free an atom, which was checked by 24 elements' cohesive energies, without zero-point or spin–orbit terms. In r²SCAN those are a mean of 0.36 eV (6%) off, and the differences between elements 0.51 eV (25%), of which 94% have the right sign. The three thresholds meet the marks that were set beforehand, but those differences miss theirs, of 20%, so a comparison between elemental solids is rough."], "members": [{"member": "MoS from atom 32, with 12 bonds to Mo and S", "note": "It probably has to squeeze past another atom.", "r²SCAN": 10.2}, {"member": "S from atom 58, with 3 bonds to Mo", "r²SCAN": 6.2}]}, {"quantity": "the frozen removal energy, in eV", "methods_and_checks": ["In VASP, on few k-points. The energy to take the kicked atoms far away with every atom frozen, theirs and the slab's, as single points on the r²SCAN structure. The slab and the free atoms are each neutral, and each the lowest that a few starting spins led to. The other methods start from r²SCAN's electronic states, and only rVV10 has long-range dispersion. Nothing relaxes, so it's more than a desorption energy. It can't be measured."], "members": [{"member": "MoS from atom 32, with 12 bonds to Mo and S", "r²SCAN": 9.07, "r²SCAN+rVV10": 9.65, "PBEsol": 10.76, "RPBE": 8.13}, {"member": "S from atom 58, with 3 bonds to Mo", "r²SCAN": 5.96, "r²SCAN+rVV10": 6.17, "PBEsol": 6.54, "RPBE": 5.41}], "agreement": {"margin": 0.1, "all methods": {"on_each_member's_sign": {"agree": 2, "disagree": 0}, "on_each_pair's_order": {"agree": 1, "disagree": 0}}, "r²SCAN+rVV10 against r²SCAN": {"on_each_member's_sign": {"agree": 2, "disagree": 0}, "on_each_pair's_order": {"agree": 1, "disagree": 0}, "mean_difference": 0.395, "mean_absolute_difference_as_percent_of_the_mean_size": 5.3, "mean_absolute_difference_in_changes_between_members_as_percent_of_their_mean_size": 11.9}, "PBEsol against r²SCAN": {"on_each_member's_sign": {"agree": 2, "disagree": 0}, "on_each_pair's_order": {"agree": 1, "disagree": 0}, "mean_difference": 1.13, "mean_absolute_difference_as_percent_of_the_mean_size": 15.1, "mean_absolute_difference_in_changes_between_members_as_percent_of_their_mean_size": 35.7}, "RPBE against r²SCAN": {"on_each_member's_sign": {"agree": 2, "disagree": 0}, "on_each_pair's_order": {"agree": 1, "disagree": 0}, "mean_difference": -0.745, "mean_absolute_difference_as_percent_of_the_mean_size": 9.9, "mean_absolute_difference_in_changes_between_members_as_percent_of_their_mean_size": 12.5}}}]}